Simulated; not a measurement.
{"formula": "TmPO4", "space_group": "I4_1/amd", "property": "relaxed structure and ground state", "method": {"name": "PBE0", "program": "our DFT code", "in_general": "The crystal is relaxed with density functional theory in our DFT code, a plane-wave PAW code, using PBE0, a hybrid functional with a quarter of exact exchange, with spin. DFT starts from a learned potential's guess (PET-MAD or PET-OMat) where that lies near the starting structure, and from the starting structure too where the guess goes far. A few collinear magnetic orders are tried wherever a moment survives, and the relaxation keeps the starting symmetry unless such an order lowers it. All this is at 0 K, for perfectly ordered crystals, without zero-point energy, spin–orbit coupling, a Hubbard U or long-range dispersion forces. Here r²SCAN relaxes each crystal first and searches its magnetic orders. PBE0 then relaxes it again on a coarser k-mesh, and its energy is corrected to the usual mesh by the change that r²SCAN shows between the two. In HSE06, where we tested it, that leaves an error of about 2 meV per atom in an insulator, and up to 20 in a metal. Where both functionals give a crystal no moments and a gap of over 0.15 eV, and r²SCAN shows that the coarser mesh displaces its structure, that is corrected in the same way.", "caveats": ["Holding 4f in the core can leave false steps in formation energy against La and Lu, which keep it in the valence. We haven't measured them in PBE0. A frozen 4f shell overstates the lanthanides' contraction. In our r²SCAN tests against measured cells, insulators' volumes were typically 2% too large with Pr or Nd and 1 to 2% too small with Dy to Tm, against 0.5% too large with Y, La or Lu.", "Our PAW files hold the 4f electrons of Tm in the core, as those of a trivalent ion, so its 4f moments and levels are left out unless a method treats that shell by name."]}, "notes": ["Tm is calculated as trivalent, with its 4f electrons held in the core, so their moment and levels are left out. Its PAW file is pslibrary's, regenerated by Quantum ESPRESSO 7.5's atomic code with an added f projector that was set by agreement with VASP.", "Holding 4f in the core can leave false steps in formation energy against La and Lu, which keep it in the valence. We haven't measured them in PBE0. A frozen 4f shell overstates the lanthanides' contraction. In our r²SCAN tests against measured cells, insulators' volumes were typically 2% too large with Pr or Nd and 1 to 2% too small with Dy to Tm, against 0.5% too large with Y, La or Lu."], "values": {"volume_Å3_per_atom": 11.51, "density_g_per_cm3": 6.34, "band_gap_eV": 8.88, "least_direct_gap_eV": 8.88, "magnetic_order_without_4f_moments": "none"}, "structure": {"origin_choice": 2, "cell": {"a": 6.821, "c": 5.94}, "sites": [["Tm", "4a", 0, 0.75, 0.125], ["P", "4b", 0, 0.25, 0.375], ["O", "16h", 0, 0.0744, 0.2129]], "relaxed_in": "PBE0", "starting_structure": "a measured one from the Crystallography Open Database", "before_relaxation": {"space_group": "I4_1/amd", "origin_choice": 2, "cell": {"a": 6.829, "c": 5.98}, "sites": [["Tm", "4a", 0, 0.75, 0.125], ["P", "4b", 0, 0.25, 0.375], ["O", "16h", 0, 0.072, 0.213]]}}, "measured": ["Measured at an unlisted temperature: a = 6.829 Å and c = 5.980 Å (Ni et al., American Mineralogist 80, 21, 1995; COD 9001659). The relaxed volume is 0.9% smaller. In the measured cell, the relaxed fractional coordinates put every atom within 0.02 Å of its measured place."], "notes_on_the_results": {"notes": ["Relaxed TmPO₄: space group I4_1/amd, 12 atoms in the primitive cell, 11.51 Å³ per atom, 6.34 g/cm³", "Neighbours: Tm has 8 O (4 at 2.27 and 4 at 2.34 Å) [distorted TmO₈ triangular dodecahedron]. P has 4 O at 1.54 Å. O has 1 P at 1.54 Å and 2 Tm at 2.27 and 2.34 Å. The shortest Tm–Tm distance is 3.72 Å.", "Formation energy: −3.221 eV per atom, from hcp Tm (space group P6_3/mmc, with weak antiferromagnetic 5d moments in PBE0), black P (space group Cmce; measured enthalpies start from red P or else from white P, which lies higher) and O₂ molecules.", "Magnetism: no moments. Tm's 4f moment is left out, since its 4f electrons are held in the core.", "r²SCAN had relaxed the crystal to 11.47 Å³ per atom.", "Band gap (PBE0): 8.88 eV, direct, at Γ. On this structure r²SCAN's gap is 6.98 eV, and direct."]}, "run_times": {"this_calculation": ["Our DFT code, r²SCAN single point, 4 runs (12 atoms): from 4 s (3×3×3 k-mesh) to 7 s (4×4×4 k-mesh, spin-polarised) on 4 vCPUs (AMD EPYC), summing to 23 s.", "Our DFT code, r²SCAN relaxation (12 atoms, 4×4×4 k-mesh, 6 steps): 7 s on 4 vCPUs (AMD EPYC).", "Our DFT code, PBE0 relaxation (12 atoms, 3×3×3 k-mesh, 5 steps): 85 s on 16 vCPUs (AMD EPYC).", "Our DFT code, r²SCAN single point with band energies, 2 runs (12 atoms, 4×4×4 k-mesh): 5 s (bands at 3 k-points) and 7 s (bands at 50 k-points) on 4 vCPUs (AMD EPYC).", "Our DFT code, PBE0 single point with band energies (12 atoms, 32 k-points, bands at 1 k-point): 11 s on 16 vCPUs (AMD EPYC).", "Together these used 28 vCPU-minutes."]}}